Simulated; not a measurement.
{"formula": "KNdSiS4", "space_group": "P2_1", "property": "large polarons", "method": {"name": "r²SCAN+rVV10, by Fröhlich's model and Feynman's solution of it, from the band masses, the Born charges and the vibrations at Γ, with the response to a field in r²SCAN", "program": "our DFT code", "known_error": "In our tests on six simple semiconductors and halides, the electrons' coupling lay within 20% of the value that follows from measurements in five (listed by Devreese, arXiv:cond-mat/0004497) and was half of it in CuCl (whose measured phonon we took from memory), and holes, edges of d or f bands and compounds of Pb, Bi or Po weren't tested; none of those tests used our PAW files with 4f in the core."}, "notes": ["With 4f held in the core, the band edges are those of the other electrons, and the real crystal may have a 4f level between them.", "Masses are in electron masses, at the polar phonons' energy from each band edge, and α is the Fröhlich coupling. The model leaves out short-range forces, which can trap a carrier whatever its α.", "Here k is in the reciprocal vectors of the cell that is given.", "The remaining notes are on the crystal's structure and ground state.", "Nd is calculated as trivalent, with its 4f electrons held in the core, so their moment and levels are left out. Its PAW file is pslibrary's, regenerated with an added f projector that was set by agreement with VASP.", "The gap in r²SCAN+rVV10 is usually too narrow, but the 4f levels that are left out, above all Pr's and Tb's, can really lie inside a wide gap, and make the real one narrower still."], "structure": {"cell": {"a": 6.491, "b": 6.612, "c": 8.554, "beta": 107.76}, "sites": [["K", "2a", 0.2244, 0, 0.433], ["Nd", "2a", 0.2708, 0.0147, 0.9488], ["Si", "2a", 0.2849, 0.487, 0.1857], ["S", "2a", 0.0904, 0.4865, 0.3411], ["S", "2a", 0.0971, 0.4497, 0.9353], ["S", "2a", 0.4817, 0.7502, 0.2187], ["S", "2a", 0.4829, 0.75, 0.7674]], "relaxed_in": "r²SCAN+rVV10", "starting_structure": "a calculated one from the Open Quantum Materials Database"}, "values": {"electron_frohlich_coupling": 3.27, "electron_polaron_binding_meV": 97, "electron_polaron_mass_m_e": 3.0, "hole_frohlich_coupling": null, "hole_polaron_binding_meV": null, "hole_polaron_mass_m_e": null, "mean_longitudinal_polar_phonon_meV": 28}, "ground_state": {"method": "r²SCAN+rVV10", "program": "our DFT code", "energy_above_hull_meV_per_atom": 0, "magnetic_order_without_4f_moments": "none"}, "notes_on_the_results": {"notes": ["ε∞ is 4.40 and ε₀ is 9.32, and 1/ε∞ − 1/ε₀, as a mean over directions, is 0.118. The longitudinal polar modes that screen most lie between 13 and 68 meV. One mean stands for them only roughly.", "Electrons, at a point near k = (0.45, 0, −0.06): the conductivity mass is 1.3, and α uses ⟨√m⟩² = 1.5. Summed over the polar modes, α is 3.27, and with a mean phonon of 28 meV the length √(ħ/2mω) is 9.4 Å. The polaron is bound by 97.1 meV, and its mass is 3.0. With the band's anisotropy, the coupling adds to the polaron's mass, to first order, as α = 3.89 would in a round band. By direction and band, the masses run from about 0.79 to 5.0 or more, so one mass stands for them only roughly.", "Holes, at Γ: the conductivity mass is 0.82, and α uses ⟨√m⟩² = 1.6. Summed over the polar modes, α is 3.24, and with a mean phonon of 29 meV the length √(ħ/2mω) is 9.0 Å. The polaron is bound by 99.3 meV, and its mass is 3.3. With the band's anisotropy, the coupling adds to the polaron's mass, to first order, as α = 5.97 would in a round band. By direction and band, the masses run from about 0.27 to 22 or more, so one mass stands for them only roughly. The polaron's mass is unsure, since at so strong a coupling it rises steeply with any error in α, and the carrier may trap itself. The conductivity mass and the polaron's mass are unsure, since they depend on how the band is interpolated and averaged between the calculated directions. None of these numbers for the holes counts as a value, since in r²SCAN+rVV10 another valley at a point near k = (0.44, 0, −0.54), or a flat stretch of the band, lies within 0.05 eV of their edge, and the model leaves that out.", "Each band within 0.12 eV of an edge is calculated out to 0.4 Å⁻¹ from it, and interpolated smoothly between the calculated directions. The conductivity mass is from the carriers' mean squared speed in those bands, by Boltzmann's weights. Their kT is set to two fifths of the phonons' energy, so that a parabolic band's current would be carried at that energy.", "For the coupling and the range of masses, a band is taken as a parabola in each direction, which understates α and the polaron's mass where it flattens further out. Where it doesn't reach the phonons' energy, the parabola is fitted where it comes nearest to that, and is rough. In the coupling, a split-off band counts by its Boltzmann factor at 300 K, or is left out if it's over 0.04 eV away and flat in some direction. A polaron's mass is the conductivity mass times the factor that Feynman's whole solution gives for the ellipsoid that best fits its band."]}, "run_times": {"this_property": ["Our DFT code, r²SCAN+rVV10 finite-difference Γ-point phonons with their ground state (14 atoms, 24 k-points): 30 min on 16 vCPUs (Intel Xeon).", "Our DFT code, r²SCAN DFPT permittivity and Born charges with their ground state (14 atoms, 24 k-points, 32-point k-mesh for the field's response in a reduced basis, 6×6×6 k-mesh for the sum of the electric susceptibility): 86 s on 16 vCPUs (AMD EPYC).", "Our DFT code, r²SCAN+rVV10 single point with band energies, 2 runs (14 atoms, 24 k-points): 9 s (bands at 105 k-points) and 31 s (bands at 197 k-points) on 16 vCPUs.", "Our DFT code, r²SCAN+rVV10 single point with band energies, 3 runs (14 atoms, 24 k-points): from 10 s (bands at 1 k-point) to 16 s (bands at 10 k-points) on 4 vCPUs (Intel Xeon), summing to 40 s.", "Together these used 8.5 vCPU-hours."]}}